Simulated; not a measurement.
{"formula": "Eu3Pd4P4", "space_group": "Pmmm", "property": "orbital make-up of the electronic states", "method": {"name": "r²SCAN, with Löwdin's projections of the states", "program": "our DFT code", "known_error": "In our tests on 61 crystals, our DFT code and VASP agreed within 0.05 eV on a centre and 1 point on a share nine times in ten, but another choice of orbitals often changes a share by 10 to 60% of itself, and typically moves a centre by 0.1 eV, or by 0.3 for an early metal's d and 0.7 for a metal's p."}, "notes": ["Our DFT code projects the states on free atoms' orbitals, made orthogonal by Löwdin's method, and our own script averages over energy, so counts and shares are approximate.", "A shell's centre is the mean energy of the middle 80% of its filled states, over all its element's atoms, and its marks are the means around their 10% and 90% points. Its count includes its share of the bonds, so a formally empty shell has one too.", "Energies are from the Fermi level, and states are counted down to −12 eV, or −17 for Eu 5d and P 3p. A shell may have gaps between its marks, so its centre is a mean and needn't be a level. Weight in a distant band can pull a mark far out, and the centre too.", "Densities of states are of both spins, and are converged to about 5%, except beside narrow peaks and in dips. Those at the Fermi level are averaged over about 0.1 eV, so beside a steep edge they take in its tail.", "The rest of the states lies in shells that aren't named, such as most elements' outer s, or in no orbital, as between the atoms. Most metals' empty p shells aren't projected on, so their neighbours' counts and shares take in part of that weight.", "The d shell of Eu is wide enough to take in part of the neighbours' states, so its weight in the filled states and at the Fermi level can be too high.", "These states are calculated without spin–orbit coupling, which would split Eu 4f.", "The remaining notes are on the crystal's structure and ground state.", "r²SCAN puts Eu's filled 4f levels too high, which narrows the gap of a compound of divalent Eu or closes it, and its volume can be 5% too small. It also binds trivalent Eu too weakly, by about 0.6 eV for each Eu atom beyond its usual error, in our test against measurement.", "r²SCAN can choose the wrong magnetic order in a metal."], "caution": "The crystal's structure or ground state is in some doubt; see the notes after the results.", "structure": {"cell": {"a": 4.116, "b": 4.144, "c": 12.233}, "sites": [["Eu", "1a", 0, 0, 0], ["Eu", "2r", 0, 0.5, 0.2955], ["Pd", "1c", 0, 0, 0.5], ["Pd", "1h", 0.5, 0.5, 0.5], ["Pd", "2s", 0.5, 0, 0.1892], ["P", "2s", 0.5, 0, 0.3837], ["P", "2t", 0.5, 0.5, 0.0937]], "relaxed_in": "r²SCAN", "starting_structure": "a guess, made by putting other elements into another crystal's structure, and relaxing or resizing it with learned potentials"}, "values": {"filled_shells": {"Eu 5d": {"electrons_per_atom": 1.7, "centre_eV": null, "lower_mark_eV": null, "upper_mark_eV": -0.6}, "Eu 4f": {"electrons_per_atom": 6.8, "centre_eV": -0.28, "lower_mark_eV": -0.5, "upper_mark_eV": -0.2}, "Pd 4d": {"electrons_per_atom": 9.2, "centre_eV": -3.44, "lower_mark_eV": -5.3, "upper_mark_eV": -1.6}, "P 3p": {"electrons_per_atom": 3.6, "centre_eV": -3.75, "lower_mark_eV": -6.1, "upper_mark_eV": -0.8}}, "states_at_the_fermi_level_per_eV_per_atom": 0.74, "mean_states_per_eV_per_atom_in_ranges_from_the_fermi_level": {"−1.5 to 0 eV": 1.68, "−0.3 to 0 eV": 4.18, "0 to 0.3 eV": 0.4, "0 to 1.5 eV": 0.31}, "shares_at_the_fermi_level_percent": {"Eu 4f": 62, "P 3p": 14, "Pd 4d": 10, "Eu 5d": 9, "the rest": 4}, "states_at_the_fermi_level_per_eV_per_atom_of_its_element": {"Eu 5d": 0.26, "Eu 4f": 1.7, "Pd 4d": 0.21, "P 3p": 0.29}}, "ground_state": {"method": "r²SCAN", "program": "our DFT code", "energy_above_hull_meV_per_atom": 0, "magnetic_order": "ferromagnetic", "kind_of_order_is_decided_in_this_method": false}, "notes_on_the_results": {"notes": ["Part of Eu 5d lies far down, among the s bands, which pull its lower mark down to −10.3 eV, and can pull its centre too, which comes out at −3.51 eV, so neither is given as a value.", "Within 1.5 eV of the Fermi level the density of states, per eV and atom and averaged over about 0.1 eV, is highest (6.60) at −0.25 eV. It stays above half of that from −0.42 to −0.12 eV. Within 1.5 eV of the Fermi level it is lowest (0.24) at +0.50 eV.", "The remaining notes are on the crystal's structure and ground state.", "The magnetic order is undecided, since the lowest states are too close to rank with confidence."]}, "run_times": {"this_property": ["Our DFT code, r²SCAN single point with density of states (11 atoms, 243 k-points, 1,536-point k-mesh for the density of states, spin-polarised): 45 s on 16 vCPUs (AMD EPYC)."]}}